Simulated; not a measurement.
{"formula": "MgPSeS2", "space_group": "C2/m", "property": "point defect", "of": {"defect": "O on S's site"}, "method": {"name": "DD-RSH-CAM supercell at one k-point, with the atoms held where r²SCAN+rVV10 left them after a search in PBEsol, and corrected for its size", "program": "VASP 6.6.1, with our DFT code for the band gap and the permittivities, and pydefect 0.10.1 for the correction"}, "notes": ["Charges from +2 to −2 were calculated, in a supercell of 50 atoms whose images lie 10.6 Å apart. There, at one mean-value k-point, away from Γ, VASP relaxed 16 defect structures with PBEsol, and then, with r²SCAN+rVV10, the best at each charge that the defect held. A relaxation stops, often at its first step in the second functional, once it is predicted to gain under 4 meV more in the first or 8 meV in the second, and that gain is counted. One that runs out of steps may have up to 50 meV left. The size correction (after Kumagai and Oba) uses a static permittivity of 4.5 to 9.5 by axis.", "VASP then ran DD-RSH-CAM on four of the defect's structures and on the perfect cell, with the atoms held. Those are the states that were stable in r²SCAN or might become so, and the hybrid hasn't tested any other charge. The valence-band top is the perfect cell's highest level, moved by r²SCAN's step from its k-point to the true top, and the gap of 4.1 eV is DD-RSH-CAM's by our DFT code. DD-RSH-CAM's share of exact exchange falls from 100% at short range to 20% at long range, which is the inverse of the crystal's electronic permittivity, and is half way between at 0.4 Å.", "An electron that might trap itself beside it wasn't sought. Only the nearest neighbours are listed, so longer bonds may be left out.", "The remaining notes are on the crystal's structure and ground state.", "The gap in r²SCAN+rVV10 is typically 20 to 30% too narrow, by our tests."], "caution": "Some of these results are doubtful; see the notes after them.", "values": {"host_band_gap_eV": 4.09, "stable_charges": null, "transition_levels": [{"charges": "0/-1", "above_valence_band_eV": null, "below_conduction_band_eV": null}, {"charges": "-1/-2", "above_valence_band_eV": null, "below_conduction_band_eV": null}]}, "structure": {"cell": {"a": 6.222, "b": 10.607, "c": 6.987, "beta": 106.26}, "sites": [["Mg", "4g", 0, 0.1696, 0], ["P", "4i", 0.4397, 0, 0.836], ["Se", "4i", 0.2545, 0, 0.2606], ["S", "8j", 0.2409, 0.3385, 0.239]], "relaxed_in": "r²SCAN+rVV10", "starting_structure": "a calculated one from the Open Quantum Materials Database"}, "ground_state": {"method": "r²SCAN+rVV10", "program": "our DFT code", "energy_above_hull_meV_per_atom": 5, "magnetic_order": "none"}, "notes_on_the_results": {"notes": ["The study in r²SCAN has these doubts. At a charge of −1, but for the move of the conduction-band bottom to HSE06's, electrons are bound hardly more deeply than in the perfect crystal, if at all, and may lie on the host. So that charge isn't counted. Whether a charge more negative than 0 is stable isn't known, since that turns on an energy that this method can't give. The hybrid ran only on its structures, so a level beside a charge of −1 isn't settled here either.", "As the Fermi level rises through the gap, the defect's charge seems to go from 0 to −1, then −2. (0/−1) isn't settled, and came out 3.57 eV above the valence-band top and 0.52 eV below the conduction-band bottom. (−1/−2) isn't settled, and came out 3.75 eV above the valence-band top and 0.34 eV below the conduction-band bottom. No positive state was found to be stable in the gap (though the crossing (+2/0) lies only 0.46 eV inside the valence band).", "Counting from the valence-band top, the study from r²SCAN+rVV10's energies, in HSE06's gap of 3.4 eV, has (0/−1) at 3.05 eV; (−1/−2) at 3.19 eV. That puts (0/−1) 0.40 eV and (−1/−2) 0.26 eV below HSE06's conduction-band bottom. Not all of that study's levels are settled.", "At a charge of 0, it has 1 P at 1.58 Å, where S had 1 P at 2.03 Å, and lies 0.7 Å off the site. At a charge of −1, with one unpaired electron and 88% of the atoms' spin on one P, one Se and two S, it has 1 P at 1.58 Å, where S had 1 P at 2.03 Å, and lies 0.7 Å off the site. At a charge of −2, it has 1 P at 1.69 Å and 2 Mg at 2.02 Å, where S had 1 P at 2.03 Å, and lies 0.8 Å off the site.", "At a charge of −1, DD-RSH-CAM leaves a force of 1.3 eV/Å, net of any in the perfect cell, on an atom, so that state might gain up to some tenths of an eV by relaxing."], "on_the_method": {"known_error": "This sort of defect wasn't checked systematically, but donors' levels deeper than 0.1 eV were 0.4 eV from measured ones on average, and anion vacancies' 0.2 eV."}}, "run_times": {"this_property": ["Our DFT code, r²SCAN DFPT permittivity and Born charges with their ground state (10 atoms, 84 k-points, further k-points of its own for the field's response): 22 s on 16 vCPUs (AMD EPYC).", "Our DFT code, RPA@r²SCAN dielectric matrix at one q-point with its ground state (10 atoms, 3 k-points, 923 empty bands, 150 eV screening cutoff): 15 s on 16 vCPUs (Intel Xeon).", "Our DFT code, DD-RSH-CAM single point (10 atoms, 45 k-points): 50 s on 16 vCPUs (Intel Xeon).", "Our DFT code, DD-RSH-CAM's screened stand-in single point with band energies (10 atoms, 45 k-points, bands at 3 k-points): 1.7 min on 16 vCPUs (Intel Xeon).", "Our DFT code, r²SCAN single point, 2 runs (10 atoms): 9 s (45 k-points) and 19 s (180 k-points) on 4 vCPUs (AMD EPYC).", "Our DFT code, r²SCAN single point with band energies (10 atoms, 45 k-points, bands at 99 k-points): 7 s on 16 vCPUs (AMD EPYC).", "Our DFT code, r²SCAN single point with band energies, 2 runs (10 atoms, 45 k-points): 10 s (bands at 11 k-points) and 13 s (bands at 33 k-points) on 4 vCPUs (AMD EPYC).", "Our DFT code, HSE06 single point with band energies (10 atoms, 45 k-points, bands at 3 k-points): 38 s on 16 vCPUs (AMD EPYC).", "Our DFT code, r²SCAN single point with band energies (10 atoms, 100 k-points, bands at 4 k-points): 13 s on 4 vCPUs (Intel Xeon).", "Our DFT code, r²SCAN DFPT Γ-point phonons, permittivity and Born charges with their ground state (10 atoms, 84 k-points, further k-points of its own for the field's response): 57 s on 16 vCPUs (Intel Xeon).", "pydefect, finite-size charge corrections, 19 runs: 2 to 3 s each on 4 vCPUs (AMD EPYC), summing to 44 s.", "Its runs, timed or not, include those on the perfect crystal, and the semilocal search for the defect's structures."]}}